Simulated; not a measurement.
{"formula": "RbNaTiBr6", "space_group": "P312", "property": "spin–orbit splittings at the band edges", "method": {"name": "r²SCAN with spin–orbit coupling", "program": "dft", "known_error": "In our tests on 11 semiconductors with no atom heavier than tellurium, r²SCAN's split-off energies were typically 5% under the measured ones (in Carrier and Wei, arXiv:cond-mat/0403409), while its gaps are usually too narrow, and its spin splittings have had only one test against measurement (Sakano et al., arXiv:1205.3005)."}, "notes": ["The bands, and so the gap, were made self-consistent with spin–orbit coupling, with no atom moved.", "Coordinates of k are in the reciprocal axes of the conventional cell.", "The remaining notes are on the crystal's structure and ground state.", "The gap of a halide in r²SCAN+rVV10 is typically 25 to 35% too narrow, by our tests."], "caution": "Some of these results are doubtful; see the notes after them.", "values": {"r²SCAN_gap_without_the_coupling_eV": 2.01, "r²SCAN_gap_with_the_coupling_eV": 1.92, "valence_top_at": "near k = (0.33, 0, 0)", "conduction_bottom_at": "Γ", "valence_spin_splitting_meV": 49, "conduction_spin_splitting_meV": 0, "conduction_spin_splitting_coefficient_α_eV_Å": "under 0.05"}, "structure": {"cell": {"a": 7.176, "c": 6.987}, "sites": [["Rb", "1a", 0, 0, 0], ["Na", "1d", "1/3", "2/3", 0.5], ["Ti", "1f", "2/3", "1/3", 0.5], ["Br", "6l", 0.3921, 0.0401, 0.711]], "relaxed_in": "r²SCAN+rVV10", "starting_structure": "a calculated one from the Alexandria database"}, "ground_state": {"method": "r²SCAN+rVV10", "program": "dft", "energy_above_hull_meV_per_atom": 68, "magnetic_order": "none"}, "notes_on_the_results": {"notes": ["Without the coupling, the conduction edge at Γ has three levels within 141 meV. With it, the second pair of levels there lies 129 meV higher than the first, and the third 167 meV higher. The closest fit to one threefold level has a split-off energy of 52 meV. That doesn't count as a value, since unrelated levels can fit an energy so far under their spread by chance.", "Without the coupling, the valence edge isn't a threefold level that lies clear of the other bands, so it gets no split-off energy.", "Spins at the valence edge: the band's two branches lie 49 meV apart. The edge lies 0.169 Å⁻¹ from M, where time reversal makes them meet, and 34 meV higher than the band there. The mean of the two branches is higher at the edge too, and without the coupling the edge already lies 0.18 Å⁻¹ from M. So it has been moved by something besides the splitting, and no linear coefficient describes it. Close to M the band's branches part by 2αk, with α of 0.29 eV Å along [2 1 0], 0.09 roughly along [0 2 3], and next to nothing at right angles to both, which doesn't count as the edge's.", "Spins at the conduction edge: the band's two branches lie within 1 meV of each other. Near Γ they have no splitting that is linear in k, or one with a coefficient under 0.05 eV Å."]}, "run_times": {"this_property": ["r²SCAN single point, 2 runs (9 atoms): 15 s (4×4×4 k-mesh) and 19 s (150 k-points) on 4 vCPUs (Intel Xeon).", "r²SCAN single point with band energies, 2 runs (9 atoms, 4×4×4 k-mesh): 20 s (bands at 17 k-points) and 26 s (bands at 34 k-points) on 4 vCPUs (Intel Xeon).", "r²SCAN+SOC single point with band energies (9 atoms, 4×4×4 k-mesh, with a search for the band edges over many further k-points): 34 s on 16 vCPUs (Intel Xeon).", "Together these used 14 vCPU-minutes."]}}